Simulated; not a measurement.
{"formula": "Na3LiPu3S8", "space_group": "R-3m", "property": "magnetic ground state among collinear orders", "method": {"name": "r²SCAN", "program": "dft", "known_error": "On compounds of Ce, Yb and the actinides in our tests, it told rightly whether a magnet has a net moment or is an antiferromagnet in 29 of 41, and gave moments to 30 of 43 that have no magnetic order."}, "notes": ["The moments are spins alone, and a site's is that within a sphere whose radius is about 0.4 of its atom's shortest bond.", "A label such as S2 counts that element's sites, in the structure's order.", "The values with spin–orbit coupling rest on a further run, with no atom moved and the spins started along c. All the others leave it out. A small change in an actinide's spin doesn't show that the coupling matters little.", "A partly filled 5f shell has several states in r²SCAN, and a calculation can end in one that is up to 0.1 eV per atom above the lowest, with another gap and another ranking of the magnetic orders.", "The moments on plutonium are the spins alone, without the orbital moment, which opposes the spin and is usually as large or larger. The real moments on plutonium, and their order, may be quite different, or they may vanish. With five 5f electrons plutonium's real moment is about 1 μB at most, and with six it is zero, so a larger spin here doesn't mean a larger real moment.", "r²SCAN puts the filled 5f levels of plutonium too high and the empty ones too low, so the real gap may be much wider than r²SCAN's."], "caution": "Some of these results are doubtful; see the notes after them.", "values": {"magnetic_order": "antiferromagnetic", "kind_of_order_is_decided_in_this_method": false, "net_moment_μB_per_formula_unit": 0.0, "site_moments_μB": {"Pu": [4.02, -4.02, 3.96, -3.96], "S2": [0.13, -0.13, 0.0]}, "with_spin_orbit": {"sizes_of_spin_moments_μB": {"Pu": 3.78}}, "without_it_on_the_same_k_points": {"sizes_of_spin_moments_μB": {"Pu": 4.0}}}, "structure": {"cell": {"a": 7.918, "c": 19.645}, "sites": [["Na", "9d", 0.5, 0, 0.5], ["Li", "3a", 0, 0, 0], ["Pu", "9e", 0.5, 0, 0], ["S", "6c", 0, 0, 0.2555], ["S", "18h", 0.1622, 0.8378, 0.5941]], "relaxed_in": "r²SCAN", "starting_structure": "a calculated one from the Alexandria database"}, "ground_state": {"method": "r²SCAN", "program": "dft", "energy_above_hull_meV_per_atom": 68}, "notes_on_the_results": {"notes": ["By their coarse meshes of k-points, the list's energies can be several meV off.", "The magnetic order is undecided, since the lowest states are too close to rank with confidence. One of them has a net moment of 4.0 μB per formula unit, and the values are for another. Spins are opposed in 2/3 of the Pu–Pu pairs at 3.96 Å.", "This is the lowest state found from six collinear starts. The list's distances and energies, per Pu, are from rougher runs with fewer k-points, on the structure relaxed from parallel spins. With the two compared states relaxed and with the full k-points, this state lies 17.6 meV per Pu below parallel spins. The list leaves out further states, from −0.3 up.", "In its magnetic order, a distortion strains the crystal by up to 0.4% and shifts atoms by up to 0.01 Å, which is averaged out in the structure that is given."]}}